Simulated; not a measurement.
{"formula": "K2PtH6", "space_group": "Fm-3m", "property": "band gap", "method": {"name": "HSE06, without phonons or spin–orbit coupling, but for the values that name the coupling", "program": "dft", "known_error": "In our tests on nine compounds of Pd, Pt or Ir without moments, none an oxide, fluoride or chloride, HSE06 missed the measured gap by 0.3 eV on average, either way."}, "notes": ["HSE06's band edges were sought on its k-mesh, at points where the ground state's bands lie at or near their edges, and where its own levels pointed to a narrower gap. So a place that symmetry doesn't fix is usually taken from those bands, and is only rough.", "The change that spin–orbit coupling makes to the gap is from HSE06 made self-consistent with it.", "Coordinates of k are in the reciprocal axes of the conventional cell."], "structure": {"cell": {"a": 8.114}, "sites": [["K", "8c", 0.25, 0.25, 0.25], ["Pt", "4a", 0, 0, 0], ["H", "24e", 0.2021, 0, 0]], "relaxed_in": "r²SCAN", "starting_structure": "a calculated one from the Materials Project"}, "values": {"band_gap_eV": 5.04, "gap_type": "indirect", "valence_top_at": "near k = (0.55, 0.55, 0)", "conduction_bottom_at": "X", "least_direct_gap_eV": 5.17, "least_direct_gap_at": "X", "band_gap_with_spin_orbit_eV": 4.86, "least_direct_gap_with_spin_orbit_eV": 5.01}, "ground_state": {"method": "r²SCAN", "program": "dft", "energy_above_hull_meV_per_atom": 0, "band_gap_eV": 4.36, "band_gap_with_spin_orbit_eV": 4.19, "magnetic_order": "none"}, "run_times": {"this_property": ["HSE06 single point with band energies, 2 runs (9 atoms): 7 s (3×3×3 k-mesh, bands at 3 k-points) and 10 s (4×4×4 k-mesh, bands at 1 k-point) on 16 vCPUs (Intel Xeon).", "HSE06+SOC single point with band energies (9 atoms, 3×3×3 k-mesh, bands at 3 k-points): 29 s on 16 vCPUs (AMD EPYC).", "Together these used 12 vCPU-minutes."]}}